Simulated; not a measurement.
{"formula": "HfFeGa5", "space_group": "P4/mmm", "property": "electric field gradients and quadrupole couplings", "method": {"name": "r²SCAN", "program": "dft", "known_error": "In our tests on 74 crystals, none a known magnet or with a U, 83 quadrupole couplings lay typically 10% from the measured ones, but small ones can be far off, and in four salts with nearly degenerate d orbitals Fe's Mössbauer splittings were mostly 1.6 to 3 times too large."}, "notes": ["The gradients are for atoms at rest. Vzz is the tensor's principal value of largest size. A coupling is the size of eQVzz/h, for the isotope's tabulated quadrupole moment Q (Stone, IAEA, INDC(NDS)-0833, 2021). A site's number counts its element's sites in the structure's order.", "Spin–orbit coupling is left out, which can move the gradients at and beside Hf. In our tests it moved some heavy elements' by next to nothing, and Bi's in Bi₂Se₃ by over half.", "The gradients are those of the magnetic state, whose order, uneven filling of the orbitals or slight distortion can give a site a gradient or an asymmetry that the structure's symmetry forbids. Where it makes a site's atoms differ, the largest is given. An NQR line leaves out the hyperfine field of that order, which would split it.", "The remaining notes are on the crystal's structure and ground state.", "r²SCAN puts the magnetic metals Cr, Fe and Co too low in energy beside many of their compounds, so one that has been made can seem unstable, most of all where that element is among its competing phases.", "r²SCAN can give a metal moments that are too large, or that the real one lacks, and can choose the wrong order."], "caution": "Some of these results are doubtful; see the notes after them.", "structure": {"cell": {"a": 4.097, "c": 6.656}, "sites": [["Hf", "1a", 0, 0, 0], ["Fe", "1b", 0, 0, 0.5], ["Ga", "1c", 0.5, 0.5, 0], ["Ga", "4i", 0, 0.5, 0.3032]], "relaxed_in": "r²SCAN", "starting_structure": "a calculated one from the Alexandria database"}, "values": {"sites": {"Hf": {"Vzz_1e21_V_per_m2": -7.17, "asymmetry": 0.0, "isotope": "177Hf", "quadrupole_coupling_size_MHz": 584, "highest_NQR_line_MHz": 125}, "Fe": {"Vzz_1e21_V_per_m2": 3.04, "asymmetry": 0.0}, "Ga1": {"Vzz_1e21_V_per_m2": 7.5, "asymmetry": 0.0, "Vzz_axis": "along c", "isotope": "69Ga", "quadrupole_coupling_size_MHz": 31.0, "highest_NQR_line_MHz": 15.5}, "Ga2": {"Vzz_1e21_V_per_m2": 12.0, "asymmetry": 0.49, "Vzz_axis": "at right angles to c", "isotope": "69Ga", "quadrupole_coupling_size_MHz": 49.8, "highest_NQR_line_MHz": 25.9}}}, "ground_state": {"method": "r²SCAN", "program": "dft", "energy_above_hull_meV_per_atom": 13, "magnetic_order": "antiferromagnetic"}, "notes_on_the_results": {"notes": ["By Löwdin's projections, Ga1's p orbital along the axis of Vzz holds 0.61 electrons, and the two across it 0.76 each on average; Ga2's p orbital along the axis of Vzz holds 0.56 electrons, and the two across it 0.80 each on average. These counts move charge from anions to cations, so they compare only between sites with like neighbours, and to about 0.03 electron. In our tests such counts followed large changes of a gradient, but not always those of about 10%.", "At Hf and Fe, a coarser mesh of k-points may change the gradient by up to a quarter, or by 0.04 × 10²¹ V/m² where it is small."]}, "run_times": {"this_property": ["r²SCAN single point with electric field gradients, 2 runs (14 atoms, spin-polarised): 51 s (392 k-points) and 81 s (864 k-points) on 16 vCPUs (AMD EPYC).", "r²SCAN single point (14 atoms, 392 k-points, spin-polarised): 50 s on 16 vCPUs (AMD EPYC).", "Together these used 49 vCPU-minutes."]}}